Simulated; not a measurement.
{"formula": "ZrSiO4", "space_group": "I4_1/amd", "property": "a dopant's or impurity's charge states, levels and formation energy", "of": {"defect": "Au on Zr's site"}, "series": ["Guests on Zr's site in ZrSiO4 (I4_1/amd)", "Au on Zr's site in different crystals"], "results": {"r²SCAN": {"method": {"name": "r²SCAN supercell at one k-point, searched from several starting structures in PBEsol, corrected for its size, and set against HSE06's band edges", "program": "VASP 6.6.1 for the supercells and the alignment of the band edges, and our DFT code for the host's permittivities, gap in HSE06 and competing phases, with our own scripts for the search, the relaxations and the size correction", "known_error": "As it's run here, against 33 measured levels of 4d and 5d metals on a site (21 in Si or Ge), this method was 0.18 eV off on average, or 14% of the gap (35% at worst), and mostly too high, where guessing mid-gap is 26% off. Any that it didn't find in the gap (5) count as at its edge. That passed our mark. The tests of the method as it's run here weren't blind: the calculation, and our rules for which values count, were refined after results on those cases had been seen, though nothing was fitted to them. Formation energies were checked only for 8 interstitial 3d metals in Si, and were 0.43 eV (16%) from measured ones on average, and mostly too low.", "formation_energies": "They are VASP's, all lowered by 0.06 eV, which is our DFT code's difference from it on single points at a charge of −2, each with its own elements. That is because VASP's PAW files here are lighter. At a charge of +3 the shifted energy still lies about 0.18 eV above our DFT code's."}, "values": {"host_band_gap_in_HSE06_eV": 6.45, "stable_charges": [3, 1, 0, -1, -2, -3], "transition_levels": [{"charges": "+3/+1", "above_valence_band_eV": 0.23, "below_conduction_band_eV": 6.22}, {"charges": "+1/0", "above_valence_band_eV": 0.93, "below_conduction_band_eV": 5.52}, {"charges": "0/-1", "above_valence_band_eV": 1.84, "below_conduction_band_eV": 4.61}, {"charges": "-1/-2", "above_valence_band_eV": 2.84, "below_conduction_band_eV": 3.61}, {"charges": "-2/-3", "above_valence_band_eV": 4.8, "below_conduction_band_eV": 1.65}], "formation_energy_with_fermi_level_at_valence_band_top_eV": {"+3": 4.33, "+2": 4.74, "+1": 4.79, "0": 5.72, "-1": 7.56, "-2": 10.4, "-3": 15.21}, "formation_energy_with_fermi_level_in_mid_gap_eV": 3.96, "growth_for_these_energies": {"favours_the_defect": "most", "chemical_potentials_from_elements_at_0_K_eV": {"Au": 0.0, "Zr": -9.29}, "in_equilibrium_with": ["elemental Au", "O₂ gas at 1000 K and 1 bar", "solid SiO₂ from the Materials Project"]}, "unpaired_electrons": {"+3": 0, "+1": 0, "0": 1, "-1": 0, "-2": 1, "-3": 0}, "capture_of_a_carrier": {"charge_before": -1, "captures": "electron", "zero_phonon_line_eV": 3.61, "relaxation_energy_eV": 1.02, "mean_phonon_energy_meV": 86, "huang_rhys_factor": 11.9, "classical_barrier_to_nonradiative_capture_eV": 1.63, "emission_peak_if_radiative_eV": 2.58, "emission_width_at_300_K_eV": 0.72}, "further_charges_may_be_stable": true}, "bader_charges": {"method": "Bader's partition of r²SCAN's density in our DFT code, on VASP's structures and spins, in units of e. They are usually much smaller than formal charges.", "by_the_cell's_charge": {"+3": {"guest": 1.77, "atom_that_it_replaces": 2.77, "nearest_neighbours": [{"element": "O", "count": 6, "mean_charge": -1.16, "in_the_perfect_crystal": -1.52}]}, "+1": {"guest": 1.76, "atom_that_it_replaces": 2.77, "nearest_neighbours": [{"element": "O", "count": 6, "mean_charge": -1.28, "in_the_perfect_crystal": -1.52}]}, "0": {"guest": 1.6, "atom_that_it_replaces": 2.77, "nearest_neighbours": [{"element": "O", "count": 6, "mean_charge": -1.34, "in_the_perfect_crystal": -1.52}]}, "−1": {"guest": 1.41, "atom_that_it_replaces": 2.77, "nearest_neighbours": [{"element": "O", "count": 6, "mean_charge": -1.42, "in_the_perfect_crystal": -1.52}]}, "−2": {"guest": 1.13, "atom_that_it_replaces": 2.77, "nearest_neighbours": [{"element": "O", "count": 8, "mean_charge": -1.49, "in_the_perfect_crystal": -1.52}]}, "−3": {"guest": 0.65, "atom_that_it_replaces": 2.77, "nearest_neighbours": [{"element": "O", "count": 8, "mean_charge": -1.51, "in_the_perfect_crystal": -1.52}]}}}, "second_code": {"method": "Our DFT code repeated the stable states in r²SCAN as single points on VASP's structures and spins, with its own PAW files and its own energies of the elements. It then searched each for a lower electronic state, with the spin free and the atoms held. The structures, the band edges, any change in a larger supercell and any hydrogen-like estimate are taken from the first calculation, so those aren't checked.", "levels_above_valence_band": {"(+3/+1)": {"VASP_eV": 0.23, "dft_eV": 0.29, "difference_as_percent_of_the_gap": 0.8}, "(+1/0)": {"VASP_eV": 0.93, "dft_eV": 0.96, "difference_as_percent_of_the_gap": 0.5}, "(0/−1)": {"VASP_eV": 1.84, "dft_eV": 1.87, "difference_as_percent_of_the_gap": 0.5}, "(−1/−2)": {"VASP_eV": 2.84, "dft_eV": 2.85, "difference_as_percent_of_the_gap": 0.1}, "(−2/−3)": {"VASP_eV": 4.8, "dft_eV": 4.78, "difference_as_percent_of_the_gap": -0.3}}, "formation_energy_from_the_elements_in_mid_gap": {"VASP_eV": 13.31, "dft_eV": 13.24, "difference_as_percent": -0.5}, "search_by_charge": {"+3": "It found no state more than 0.05 eV lower.", "+1": "It found no state more than 0.05 eV lower.", "0": "It found no state more than 0.05 eV lower.", "−1": "It found no state more than 0.05 eV lower.", "−2": "It found no state more than 0.05 eV lower.", "−3": "It found no state more than 0.05 eV lower."}}, "g0w0": {"method": "Our DFT code ran G₀W₀ from r²SCAN, without spin–orbit coupling, on the host's own cell, with a k-mesh of 3×3×3, and on the defect's closed shells, with the supercell's 96 sites and one k-point. A closed shell's quasiparticle gives the level with the atoms held, and our own code corrects that for the cell's size, taking its charge as a point. VASP's energy of the relaxation that follows is added where an electron leaves, and subtracted where one arrives. A level that takes several electrons at once is the mean of its steps. These levels weren't converged in the cell's size or checked against measurements, and a d or f level can depend strongly on the functional from which G₀W₀ starts.", "host's_gap_eV": 7.19, "levels": {"(+3/+1)": {"r²SCAN's_level_as_percent_of_HSE06's_gap": 4, "no_value_in_G₀W₀": "Some of the charge went to a band."}, "(+1/0)": {"r²SCAN's_level_as_percent_of_HSE06's_gap": 14, "G₀W₀'s_level_above_its_valence_band_eV": 0.9, "as_percent_of_its_gap": 12, "steps": [{"from_charge": 1, "to_charge": 0, "G₀W₀'s_level_with_the_atoms_held_eV": 1.67, "r²SCAN's_relaxation_energy_eV": 0.77}]}, "(0/−1)": {"r²SCAN's_level_as_percent_of_HSE06's_gap": 29, "doubt": "Our DFT code warned of this quasiparticle, or it mixes several of r²SCAN's orbitals.", "G₀W₀'s_level_above_its_valence_band_eV": 1.79, "as_percent_of_its_gap": 25, "steps": [{"from_charge": -1, "to_charge": 0, "G₀W₀'s_level_with_the_atoms_held_eV": 0.85, "r²SCAN's_relaxation_energy_eV": 0.94}]}, "(−1/−2)": {"r²SCAN's_level_as_percent_of_HSE06's_gap": 44, "G₀W₀'s_level_above_its_valence_band_eV": 2.85, "as_percent_of_its_gap": 40, "steps": [{"from_charge": -1, "to_charge": -2, "G₀W₀'s_level_with_the_atoms_held_eV": 3.87, "r²SCAN's_relaxation_energy_eV": 1.02}]}, "(−2/−3)": {"r²SCAN's_level_as_percent_of_HSE06's_gap": 74, "G₀W₀'s_level_above_its_valence_band_eV": 5.26, "as_percent_of_its_gap": 73, "steps": [{"from_charge": -3, "to_charge": -2, "G₀W₀'s_level_with_the_atoms_held_eV": 4.34, "r²SCAN's_relaxation_energy_eV": 0.92}]}}}}, "HSE06": {"method": {"name": "HSE06 supercell at one k-point, with the atoms relaxed from where r²SCAN left them after a search in PBEsol, and also from where the other hybrid did, and corrected for its size", "program": "Our DFT code, after the semilocal runs in VASP 6.6.1, with our own scripts for the search, the relaxations and the size correction", "known_error": "As it's run here, against 33 measured levels of 4d and 5d metals on a site (21 in Si or Ge), this method was 0.12 eV off on average, or 10% of the gap (32% at worst), and mostly too high, where guessing mid-gap is 26% off. Any that it didn't find in the gap (6) count as at its edge. That passed our mark. The tests of the method as it's run here weren't blind: the calculation, and our rules for which values count, were refined after results on those cases had been seen, though nothing was fitted to them."}, "values": {"host_band_gap_eV": 6.46, "stable_charges": [3, 2, 1, 0, -1, -2, -3], "transition_levels": [{"charges": "+3/+2", "above_valence_band_eV": 0.23, "below_conduction_band_eV": 6.22}, {"charges": "+2/+1", "above_valence_band_eV": 0.64, "below_conduction_band_eV": 5.82}, {"charges": "+1/0", "above_valence_band_eV": 0.68, "below_conduction_band_eV": 5.77}, {"charges": "0/-1", "above_valence_band_eV": 1.6, "below_conduction_band_eV": 4.85}, {"charges": "-1/-2", "above_valence_band_eV": 2.63, "below_conduction_band_eV": 3.83}, {"charges": "-2/-3", "above_valence_band_eV": 4.61, "below_conduction_band_eV": 1.85}], "capture_of_a_carrier": {"charge_before": -1, "captures": "electron", "zero_phonon_line_eV": 3.83, "relaxation_energy_eV": 1.24, "mean_phonon_energy_meV": 87, "huang_rhys_factor": 14.3, "classical_barrier_to_nonradiative_capture_eV": 1.34, "emission_peak_if_radiative_eV": 2.58, "emission_width_at_300_K_eV": 0.8}, "further_charges_may_be_stable": true}}, "DD-RSH-CAM": {"method": {"name": "DD-RSH-CAM supercell at one k-point, with the atoms relaxed from where r²SCAN left them after a search in PBEsol, and also from where the other hybrid did, and corrected for its size", "program": "Our DFT code, after the semilocal runs in VASP 6.6.1, with our own scripts for the search, the relaxations and the size correction", "known_error": "As it's run here, against 31 measured levels of 4d and 5d metals on a site (21 in Si or Ge), this method was 0.17 eV off on average, or 13% of the gap (32% at worst), and mostly too high, where guessing mid-gap is 25% off. Any that it didn't find in the gap (6) count as at its edge. That passed our mark. It gave no value for 2 more. The tests of the method as it's run here weren't blind: the calculation, and our rules for which values count, were refined after results on those cases had been seen, though nothing was fitted to them."}, "values": {"host_band_gap_eV": 8.0, "stable_charges": [3, 2, 0, -1, -2, -3], "further_charges_may_be_stable": true, "transition_levels": [{"charges": "+3/+2", "above_valence_band_eV": 0.85, "below_conduction_band_eV": 7.15}, {"charges": "+2/0", "above_valence_band_eV": 1.74, "below_conduction_band_eV": 6.25}, {"charges": "0/-1", "above_valence_band_eV": 2.4, "below_conduction_band_eV": 5.6}, {"charges": "-1/-2", "above_valence_band_eV": 3.1, "below_conduction_band_eV": 4.9}, {"charges": "-2/-3", "above_valence_band_eV": 5.36, "below_conduction_band_eV": 2.64}], "capture_of_a_carrier": {"charge_before": -1, "captures": "electron", "zero_phonon_line_eV": 4.9, "relaxation_energy_eV": 1.37, "mean_phonon_energy_meV": 85, "huang_rhys_factor": 16.3, "classical_barrier_to_nonradiative_capture_eV": 2.26, "emission_peak_if_radiative_eV": 3.53, "emission_width_at_300_K_eV": 0.83}}}}, "agreement": "The functionals r²SCAN, HSE06 and DD-RSH-CAM agree that this defect can turn positive (a donor level) or negative (an acceptor level), but not on its charges: in r²SCAN it is stable at a charge of +3, +1, 0, −1, −2 and −3; in HSE06 at +3, +2, +1, 0, −1, −2 and −3; in DD-RSH-CAM at +3, +2, 0, −1, −2 and −3. A level counts here however deep it is, and needn't dope the crystal. Further charges may be stable in each. Of the levels that can be compared, (−2/−3) differs most: r²SCAN, HSE06 and DD-RSH-CAM put it 74%, 71% and 67% of the way up their gaps, and differ by 7% of the gap. These results aren't independent: the hybrids start from r²SCAN's structures and spins, or from each other's, and try no other charge, and r²SCAN takes HSE06's band edges.", "formation_energy_from_the_elements_in_mid_gap": {"about": "The guest comes from its element at 0 K, and any atom that it replaces returns to its own, so no compound limits their chemical potentials. The Fermi level is in the middle of HSE06's gap, and each method has its own lowest charge there. The elements have r²SCAN's structures and magnetic orders in each method, but for weak moments and moves worth under 0.05 eV, and any change that r²SCAN found in a larger supercell is added in each. Unless it's noted otherwise, the r²SCAN and rev-vdW-DF2 values are VASP's, shifted by our DFT code's difference from it on single points in r²SCAN. The HSE06 value comes from the same code and supercells as its levels, with no dispersion forces. The rev-vdW-DF2 value comes from single points in VASP on r²SCAN's structures and spins, at each charge within 0.5 eV of the lowest in r²SCAN. HSE06's and rev-vdW-DF2's formation energies haven't been checked against measurements. HSE06's value rests on elemental Zr, and a hybrid is poorly suited to a metal with partly filled d bands.", "r²SCAN": {"program": "VASP, shifted towards our DFT code", "charge": -2, "energy_eV": 13.24}, "HSE06": {"program": "our DFT code", "charge": -2, "energy_eV": 13.2, "by_charge_with_fermi_level_at_valence_band_top_eV": {"+3": 13.87, "+2": 14.11, "+1": 14.74, "0": 15.43, "−1": 17.03, "−2": 19.66, "−3": 24.27}}, "rev-vdW-DF2": {"program": "VASP, shifted towards our DFT code", "charge": -2, "energy_eV": 12.8}, "agreement": {"on_the_sign": "they agree", "spread_eV": 0.44, "spread_as_percent_of_the_mean_size": 3}}, "explaining_quantities": {"about": "These are for the first supercell, and the charges that came out stable, except those whose energy is only an estimate. Each functional relaxes from the last one's structure, and stops once it's predicted to gain under 8 meV more (16 in r²SCAN, after its first step), so distances may be a few hundredths of an Å off its own minimum, or still the last one's. One k-point can split bonds that should be equal, by as much as 6% for a soft centre in a narrow gap, and so a splitting of that size doesn't show a real distortion. A guest's move off its site may be false too. Orbitals are Kohn–Sham ones at the supercell's one k-point, which misses the band edges, and count from that functional's own valence-band top with no correction for the cell's charge, so they aren't transition levels. The nearest atoms needn't all be bonded.", "host_band_edges_on_r²SCAN's_structure_with_the_mean_potentials_aligned": {"r²SCAN": {"valence_band_top_eV": 0.0, "conduction_band_bottom_eV": 5.23}, "HSE06": {"valence_band_top_eV": -0.82, "conduction_band_bottom_eV": 5.63}}, "host_static_permittivity_in_r²SCAN_principal_values": [11.9, 12.6, 12.6], "r²SCAN": {"moments_and_shares": "within VASP's atomic spheres", "nearest_atoms_of_the_replaced_atom_Å": {"O": [2.13, 2.13, 2.13, 2.13, 2.28, 2.28, 2.28, 2.28]}, "by_charge": {"+3": {"nearest_atoms_Å": {"O": [1.98, 2.02, 2.02, 2.03, 2.06, 2.16, 2.77], "Si": [2.7]}, "guest_off_its_site_Å": 0.43, "largest_move_of_a_host_atom_Å": 1.01, "the_cell's_moment_μB": 0, "highest_filled_orbital": {"eV": -0.03, "percent_on_the_guest": 0}, "lowest_empty_orbital": {"eV": 0.51, "percent_on_the_guest": 40}}, "+1": {"nearest_atoms_Å": {"O": [2.02, 2.02, 2.03, 2.03, 2.16, 2.17, 2.81], "Si": [2.73]}, "guest_off_its_site_Å": 0.41, "largest_move_of_a_host_atom_Å": 0.18, "the_cell's_moment_μB": 0, "highest_filled_orbital": {"eV": 0.1, "percent_on_the_guest": 0}, "lowest_empty_orbital": {"eV": 0.38, "percent_on_the_guest": 37}}, "0": {"nearest_atoms_Å": {"O": [2.02, 2.02, 2.16, 2.16, 2.21, 2.21, 2.76, 2.77]}, "guest_off_its_site_Å": 0.34, "largest_move_of_a_host_atom_Å": 0.2, "the_cell's_moment_μB": 1, "moment_on_the_guest_μB": 0.36, "highest_filled_orbital": {"eV": 0.15, "percent_on_the_guest": 33}, "lowest_empty_orbital": {"eV": 1.07, "percent_on_the_guest": 43}}, "-1": {"nearest_atoms_Å": {"O": [2.05, 2.05, 2.13, 2.13, 2.47, 2.48, 2.63, 2.63]}, "guest_off_its_site_Å": 0.09, "largest_move_of_a_host_atom_Å": 0.29, "the_cell's_moment_μB": 0, "highest_filled_orbital": {"eV": 0.61, "percent_on_the_guest": 48}, "lowest_empty_orbital": {"eV": 1.75, "percent_on_the_guest": 54}}, "-2": {"nearest_atoms_Å": {"O": [2.18, 2.19, 2.19, 2.19, 2.57, 2.57, 2.57, 2.57]}, "guest_off_its_site_Å": 0.0, "largest_move_of_a_host_atom_Å": 0.3, "the_cell's_moment_μB": 1, "moment_on_the_guest_μB": 0.65, "highest_filled_orbital": {"eV": 1.61, "percent_on_the_guest": 56}, "lowest_empty_orbital": {"eV": 3.0, "percent_on_the_guest": 68}}, "-3": {"nearest_atoms_Å": {"O": [2.28, 2.28, 2.29, 2.29, 2.61, 2.61, 2.61, 2.62]}, "guest_off_its_site_Å": 0.01, "largest_move_of_a_host_atom_Å": 0.35, "the_cell's_moment_μB": 0, "highest_filled_orbital": {"eV": 3.77, "percent_on_the_guest": 78}, "lowest_empty_orbital": {"eV": 5.23, "percent_on_the_guest": 0}}}}, "HSE06": {"moments_and_shares": "Hirshfeld's and Voronoi's, in our DFT code", "nearest_atoms_of_the_replaced_atom_Å": {"O": [2.14, 2.14, 2.14, 2.14, 2.27, 2.27, 2.27, 2.27]}, "by_charge": {"+3": {"nearest_atoms_Å": {"O": [1.93, 1.98, 2.0, 2.0, 2.04, 2.1, 2.74], "Si": [2.69]}, "guest_off_its_site_Å": 0.45, "largest_move_of_a_host_atom_Å": 1.07, "the_cell's_moment_μB": 0, "highest_filled_orbital": {"eV": -0.02, "percent_on_the_guest": 0}, "lowest_empty_orbital": {"eV": 1.88, "percent_on_the_guest": 38}}, "+2": {"nearest_atoms_Å": {"O": [2.0, 2.02, 2.02, 2.03, 2.13, 2.4, 2.81], "Si": [2.71]}, "guest_off_its_site_Å": 0.46, "largest_move_of_a_host_atom_Å": 0.94, "the_cell's_moment_μB": 1, "moment_on_the_guest_μB": 0.39, "highest_filled_orbital": {"eV": 0.03, "percent_on_the_guest": 15}, "lowest_empty_orbital": {"eV": 2.31, "percent_on_the_guest": 38}}, "+1": {"nearest_atoms_Å": {"O": [1.97, 1.97, 2.0, 2.0, 2.15, 2.15, 2.85], "Si": [2.7]}, "guest_off_its_site_Å": 0.45, "largest_move_of_a_host_atom_Å": 0.2, "the_cell's_moment_μB": 0, "highest_filled_orbital": {"eV": 0.12, "percent_on_the_guest": 0}, "lowest_empty_orbital": {"eV": 1.58, "percent_on_the_guest": 37}}, "0": {"nearest_atoms_Å": {"O": [1.99, 1.99, 2.12, 2.12, 2.21, 2.22, 2.79], "Si": [2.76]}, "guest_off_its_site_Å": 0.36, "largest_move_of_a_host_atom_Å": 0.2, "the_cell's_moment_μB": 1, "moment_on_the_guest_μB": 0.38, "highest_filled_orbital": {"eV": 0.18, "percent_on_the_guest": 26}, "lowest_empty_orbital": {"eV": 2.29, "percent_on_the_guest": 38}}, "-1": {"nearest_atoms_Å": {"O": [2.02, 2.02, 2.13, 2.13, 2.45, 2.45, 2.65, 2.65]}, "guest_off_its_site_Å": 0.13, "largest_move_of_a_host_atom_Å": 0.29, "the_cell's_moment_μB": 0, "highest_filled_orbital": {"eV": 0.55, "percent_on_the_guest": 24}, "lowest_empty_orbital": {"eV": 3.15, "percent_on_the_guest": 50}}, "-2": {"nearest_atoms_Å": {"O": [2.19, 2.19, 2.19, 2.19, 2.56, 2.56, 2.57, 2.57]}, "guest_off_its_site_Å": 0.0, "largest_move_of_a_host_atom_Å": 0.3, "the_cell's_moment_μB": 1, "moment_on_the_guest_μB": 0.67, "highest_filled_orbital": {"eV": 1.5, "percent_on_the_guest": 47}, "lowest_empty_orbital": {"eV": 4.4, "percent_on_the_guest": 64}}, "-3": {"nearest_atoms_Å": {"O": [2.3, 2.3, 2.3, 2.31, 2.6, 2.6, 2.61, 2.6]}, "guest_off_its_site_Å": 0.0, "largest_move_of_a_host_atom_Å": 0.34, "the_cell's_moment_μB": 0, "highest_filled_orbital": {"eV": 3.58, "percent_on_the_guest": 70}, "lowest_empty_orbital": {"eV": 6.43, "percent_on_the_guest": 0}}}}, "DD-RSH-CAM": {"moments_and_shares": "Hirshfeld's and Voronoi's, in our DFT code", "nearest_atoms_of_the_replaced_atom_Å": {"O": [2.14, 2.14, 2.14, 2.14, 2.27, 2.27, 2.27, 2.27]}, "by_charge": {"+3": {"nearest_atoms_Å": {"O": [1.9, 1.96, 1.99, 1.99, 2.02, 2.08, 2.72], "Si": [2.68]}, "guest_off_its_site_Å": 0.46, "largest_move_of_a_host_atom_Å": 1.13, "the_cell's_moment_μB": 0, "highest_filled_orbital": {"eV": 0.0, "percent_on_the_guest": 0}, "lowest_empty_orbital": {"eV": 3.52, "percent_on_the_guest": 39}}, "+2": {"nearest_atoms_Å": {"O": [1.99, 2.01, 2.01, 2.02, 2.14, 2.44, 2.81], "Si": [2.71]}, "guest_off_its_site_Å": 0.49, "largest_move_of_a_host_atom_Å": 0.96, "the_cell's_moment_μB": 1, "moment_on_the_guest_μB": 0.34, "highest_filled_orbital": {"eV": 0.01, "percent_on_the_guest": 2}, "lowest_empty_orbital": {"eV": 4.02, "percent_on_the_guest": 34}}, "0": {"nearest_atoms_Å": {"O": [1.99, 1.99, 2.1, 2.1, 2.25, 2.26, 2.8], "Si": [2.76]}, "guest_off_its_site_Å": 0.38, "largest_move_of_a_host_atom_Å": 0.2, "the_cell's_moment_μB": 1, "moment_on_the_guest_μB": 0.34, "highest_filled_orbital": {"eV": 0.11, "percent_on_the_guest": 1}, "lowest_empty_orbital": {"eV": 3.84, "percent_on_the_guest": 36}}, "-1": {"nearest_atoms_Å": {"O": [2.0, 2.0, 2.22, 2.22, 2.35, 2.35, 2.7, 2.7]}, "guest_off_its_site_Å": 0.21, "largest_move_of_a_host_atom_Å": 0.27, "the_cell's_moment_μB": 0, "highest_filled_orbital": {"eV": 0.72, "percent_on_the_guest": 24}, "lowest_empty_orbital": {"eV": 4.54, "percent_on_the_guest": 52}}, "-2": {"nearest_atoms_Å": {"O": [2.21, 2.21, 2.21, 2.21, 2.56, 2.55, 2.56, 2.56]}, "guest_off_its_site_Å": 0.0, "largest_move_of_a_host_atom_Å": 0.29, "the_cell's_moment_μB": 1, "moment_on_the_guest_μB": 0.71, "highest_filled_orbital": {"eV": 1.15, "percent_on_the_guest": 49}, "lowest_empty_orbital": {"eV": 6.06, "percent_on_the_guest": 67}}, "-3": {"nearest_atoms_Å": {"O": [2.32, 2.33, 2.32, 2.33, 2.59, 2.59, 2.59, 2.59]}, "guest_off_its_site_Å": 0.0, "largest_move_of_a_host_atom_Å": 0.32, "the_cell's_moment_μB": 0, "highest_filled_orbital": {"eV": 3.39, "percent_on_the_guest": 69}, "lowest_empty_orbital": {"eV": 7.94, "percent_on_the_guest": 0}}}}}, "structure": {"host": {"relaxed_in": "r²SCAN", "relaxed_by": "our DFT code", "origin_choice": 2, "cell": {"a": 6.623, "c": 5.988}, "sites": [["Zr", "4a", 0, 0.75, 0.125], ["Si", "4b", 0, 0.25, 0.375], ["O", "16h", 0, 0.066, 0.1958]], "starting_structure": "a measured one from the Crystallography Open Database"}, "defect_in_r²SCAN": {"supercell_vectors_Å": [[6.623, -6.623, 5.988], [6.623, 6.623, 5.988], [-6.623, -6.623, 5.988]], "the_16_nearest_atoms_from_the_guest_by_charge_Å": {"+3": [["O", -1.09, -0.07, 1.65], ["O", 1.36, 0.0, 1.49], ["O", 0.11, -2.02, 0.0], ["O", 0.02, 2.03, -0.02], ["O", -1.91, 0.04, -0.79], ["O", 1.54, 0.45, -1.44], ["Si", 0.2, -0.01, 2.69], ["O", 0.69, 1.11, -2.44], ["O", 0.01, -1.36, -2.48], ["Si", 0.12, -3.26, 1.11], ["Zr", -3.27, 0.02, 1.11], ["Si", 0.09, 3.28, 1.1], ["Si", 0.19, -0.19, -3.5], ["Si", -3.11, 0.0, -1.93], ["Zr", 3.59, 0.02, 1.21], ["O", -3.16, -2.06, 0.65]], "+1": [["O", 0.0, -2.02, 0.01], ["O", 0.0, 2.02, 0.01], ["O", 1.23, -0.01, 1.62], ["O", -1.23, 0.0, 1.62], ["O", 2.01, 0.01, -0.78], ["O", -2.02, 0.01, -0.78], ["Si", 0.0, 0.0, 2.73], ["O", 0.0, -1.31, -2.49], ["O", 0.0, 1.32, -2.49], ["Si", 0.0, 0.0, -3.4], ["Si", 0.0, -3.27, 1.11], ["Si", 0.0, 3.28, 1.11], ["Zr", 3.4, 0.0, 1.09], ["Zr", -3.4, 0.0, 1.09], ["Si", 3.22, 0.0, -1.92], ["Si", -3.22, 0.0, -1.92]], "0": [["O", 0.0, -2.02, 0.06], ["O", 0.0, 2.02, 0.06], ["O", -1.27, 0.0, 1.75], ["O", 1.26, 0.0, 1.75], ["O", 2.09, 0.0, -0.69], ["O", -2.1, 0.0, -0.69], ["O", 0.0, -1.31, -2.43], ["O", 0.0, 1.32, -2.43], ["Si", 0.0, 0.0, 2.78], ["Si", 0.0, 0.0, -3.33], ["Si", 0.0, -3.25, 1.17], ["Si", 0.0, 3.25, 1.17], ["Zr", 3.36, 0.0, 1.16], ["Zr", -3.37, 0.0, 1.16], ["Si", 3.26, 0.0, -1.83], ["Si", -3.27, 0.0, -1.83]], "-1": [["O", 2.03, 0.0, -0.23], ["O", -2.03, 0.0, -0.23], ["O", 0.0, -2.09, 0.41], ["O", 0.0, 2.09, 0.41], ["O", 0.0, -1.33, -2.09], ["O", 0.0, 1.33, -2.09], ["O", 1.33, 0.0, 2.27], ["O", -1.33, 0.0, 2.27], ["Si", 0.0, 0.0, -2.98], ["Si", 0.0, 0.0, 3.14], ["Si", 3.23, 0.0, -1.38], ["Si", -3.23, 0.0, -1.38], ["Zr", 0.0, -3.3, -1.44], ["Zr", 0.0, 3.3, -1.44], ["Si", 0.0, -3.26, 1.57], ["Si", 0.0, 3.26, 1.57]], "-2": [["O", 2.16, 0.0, -0.34], ["O", -2.16, 0.0, -0.34], ["O", 0.0, -2.16, 0.35], ["O", 0.0, 2.16, 0.35], ["O", 0.0, -1.35, -2.19], ["O", 0.0, 1.35, -2.19], ["O", -1.35, 0.0, 2.19], ["O", 1.35, 0.0, 2.19], ["Si", 0.0, 0.0, -3.04], ["Si", 0.0, 0.0, 3.05], ["Zr", 0.0, -3.28, -1.51], ["Zr", 3.28, 0.0, 1.51], ["Zr", 0.0, 3.28, -1.51], ["Zr", -3.28, 0.0, 1.51], ["Si", 3.31, 0.0, -1.48], ["Si", -3.31, 0.0, -1.48]], "-3": [["O", -2.25, -0.01, -0.36], ["O", 2.25, -0.01, -0.36], ["O", 0.0, 2.26, 0.37], ["O", 0.0, -2.26, 0.37], ["O", 0.0, -1.38, -2.21], ["O", 0.0, 1.37, -2.22], ["O", -1.37, -0.01, 2.23], ["O", 1.37, -0.01, 2.23], ["Si", 0.0, 0.0, -3.02], ["Si", 0.0, 0.0, 3.04], ["Zr", 0.0, 3.26, -1.48], ["Zr", 0.0, -3.26, -1.48], ["Zr", -3.26, -0.01, 1.49], ["Zr", 3.26, 0.0, 1.49], ["Si", 3.36, -0.01, -1.5], ["Si", -3.36, -0.01, -1.49]]}}}, "notes": {"on all the methods": ["Charges from +3 to −3 were calculated, in a supercell of 96 atoms whose images lie 11.1 Å apart. There, at one mean-value k-point, away from Γ, VASP relaxed 108 defect structures with PBEsol, and then, with r²SCAN, the best at each charge that the defect held. A relaxation stops, often at its first step in the second functional, once it is predicted to gain under 4 meV more in the first or 8 meV in the second (16 after its first step), and that gain is counted. One that runs out of steps may have up to 50 meV left. The size correction (after Kumagai and Oba) uses a static permittivity of 11.9 to 12.6 by axis. Of the structures in PBEsol, 68 began from random distortions, at charges of +3, +2, +1, 0, −1, −2 and −3, and 24 of these came to no usable end. Where PBEsol left other forms near the best there, the lowest few were relaxed in r²SCAN too. Last, four in PBEsol began from the best structure of a nearby charge. That stage found no clearly lower state that is counted.", "With r²SCAN, VASP also ran the states that are stable or nearly so in a larger supercell, of 252 atoms whose images lie 14.5 Å apart, but not every run there finished and came to rest. So they all keep the first cell's energies.", "Only the nearest neighbours are listed, so longer bonds may be left out.", "Every value leaves out spin–orbit coupling, which in r²SCAN hardly changes the host's gap. It is strong in the 5d shell of Au, so any level or spin that involves that shell is less sure.", "The host was relaxed with its symmetry kept. On a coarser k-mesh that both codes took, VASP's gap with the supercell's PAW files differs from our DFT code's in HSE06 by +0.007 eV (+0.1%), and in DD-RSH-CAM by +0.024 eV (+0.3%).", "DD-RSH-CAM's share of exact exchange comes from the electronic permittivity in r²SCAN, and wasn't made self-consistent. Fitted to the screening in the random-phase approximation on r²SCAN's bands, its inverse range is 1.47 Å⁻¹.", "The search can still miss a lower structure. In 91 settled defects of a random sample, twelve further random starting structures at each charge that they held lowered the least energy at some Fermi level by over 0.1 eV in 11, in r²SCAN's first supercell. The median of those falls was 0.4 eV (17% of the gap), and the largest 1.9 eV. Counting unstable charges too, 27 of 424 states fell by over 0.1 eV. This record's values include no such further random structures.", "To scale any error here, 0.1 eV is 1.6% of this crystal's gap in HSE06. The tests and other runs of ours that the methods' notes cite mostly used earlier builds of the programs."], "on r²SCAN": ["Aligned by the mean electrostatic potential, HSE06's valence-band top lies 0.82 eV below r²SCAN's, and its conduction-band bottom 0.40 eV above r²SCAN's, whose gap is 5.23 eV with the supercell's settings. Unless it is said below, a deep level stays put while those edges move, so its depth changes by that edge's shift.", "The level (+3/+1) takes more than one electron at once (negative U), and there the charge +2 lies 0.17 eV higher.", "At a charge of −1, it has 6 O at 2.05 to 2.48 Å, where Zr had 8 O at 2.14 to 2.27 Å (of which 2 O are now 2.63 Å away). At a charge of −2, with one unpaired electron and 65% of the atoms' spin on one Au, it has 8 O at 2.18 to 2.57 Å, where Zr had 8 O at 2.14 to 2.27 Å. At a charge of 0, with one unpaired electron and 79% of the atoms' spin on one Au and two O, it has 6 O at 2.02 to 2.21 Å, where Zr had 8 O at 2.14 to 2.27 Å (of which 2 O are now 2.76 Å away), and lies 0.3 Å off the site. At a charge of +1, it has 6 O at 2.02 to 2.17 Å, where Zr had 8 O at 2.14 to 2.27 Å (of which 2 O are now 2.82 Å away), and lies 0.4 Å off the site. At a charge of −3, it has 8 O at 2.28 to 2.62 Å, where Zr had 8 O at 2.14 to 2.27 Å.", "At a charge of −1 the defect can capture an electron from the conduction-band bottom, which frees 3.61 eV. The atoms then move, by 2.0 amu^½ Å in mass-weighted distance, and give 1.02 eV to phonons, so the emission peaks at 2.58 eV. Of that relaxation, 0.37 eV is the correction for the cell's size, mostly for the ions' polarisation beyond it. The motion and its forces are only those within the cell. By the forces that set off that motion, the phonons' mean energy is 86 meV, and so the Huang–Rhys factor is 12. That makes the band 0.70 eV wide at half its height in the cold, and 0.72 eV at 300 K. The two states' parabolas cross 1.6 eV up, which is the classical barrier to capture without light. Any error in HSE06's gap passes into these energies. Stiff modes rule the phonons' mean energy, so the Huang–Rhys factor is a lower bound. This isn't the light of a transition within Au's own d or f shells, which wasn't calculated. The electron is taken from its band's edge, though by this method it first traps itself in this crystal, by 0.57 eV, which would lower the zero-phonon line by as much. In our tests of an earlier version of this method in GaN, emission peaks were 0.15 to 0.9 eV too low, or 4 to 26% of its gap.", "Where Au has a partly filled d or f shell, its levels are less sure, since r²SCAN misplaces such a shell. That near the valence-band top, and at so high a charge, (+3/+1) may not lie in the gap at all, given the error of the correction for the cell's size.", "O₂ is taken as no richer than at 1000 K and 1 bar, and all else is at 0 K. With the Fermi level less than 1.38 eV below the conduction-band bottom its energy is below zero, so it would form until it had pushed the Fermi level back.", "The level (+3/+1) lies inside r²SCAN's own valence band, and would leave the gap if it moved with that edge to HSE06's. By this method, the last hole at a charge of +3 is bound hardly more deeply, if at all, than one that traps itself in the perfect crystal, which gains 0.32 eV with its self-interaction avoided. So it may belong or pass to the host, and that charge may not be stable. Its structure at a charge of +3 isn't described here, and may differ by bonds that are broken or made. HSE06 often makes so wide a gap too narrow, by a few tenths of an eV or, in the widest, by over 2 eV, so levels may lie further from one edge or both than is given, and one just inside the true gap may be missed. The edges' error also passes into the formation energies of charged states, and of those with a shallow or localised carrier.", "The search didn't go past a charge of +3, at which two O are bonded to each other. Such a state can often take a further hole, so a higher charge may be stable.", "At a charge of +3, some of the holes are in a bond between the host's own O atoms. In r²SCAN the lowest such bond that we found in the perfect crystal, calculated likewise, has its own level (+2/0) 0.14 eV below the valence-band top. To move two of the defect's holes into one far away would cost 0.66 eV at +3 (by that bond's energy in the first supercell).", "The chemical potentials rest on energies at 0 K in r²SCAN, by our DFT code, of the elements, the host and any competing phases, each relaxed within its symmetry and searched for lower magnetic states in small cells. Those phases were picked from lists of known and predicted crystals by earlier calculations and learned potentials' estimates, so one may have been missed. Unmeasured cells that seem to be only the host with a little of the guest weren't counted."], "on HSE06": ["Our DFT code then relaxed the perfect cell and eight of the defect's structures in HSE06, on the same lattice. The perfect cell's atoms moved by up to 0.01 Å, which gained 0.01 eV, and the defect's structures were given the same moves beforehand. The valence-band top and the gap of 6.46 eV are HSE06's by our DFT code for the crystal's own cell, whose atoms were relaxed likewise, but on a k-mesh and with its symmetry kept. That widened the gap by 0.01 eV.", "At each structure's end our DFT code searched for a lower electronic state, with the net spin free. The atoms were held in that search, so it can miss a state that is lower only once they have moved. For the states that count it found none more than 0.03 eV lower.", "At a charge of +3 the defect was also relaxed from the structure and spin that it has in DD-RSH-CAM, which gave no clearly lower state that it holds tightly.", "As the Fermi level rises through the gap, the defect's charge goes from +3 to +2, then +1, then 0, then −1, then −2, then −3. (+3/+2) lies 0.23 eV above the valence-band top and 6.22 eV below the conduction-band bottom. (+2/+1) lies 0.64 eV above the valence-band top and 5.82 eV below the conduction-band bottom. (+1/0) lies 0.68 eV above the valence-band top and 5.77 eV below the conduction-band bottom. (0/−1) lies 1.60 eV above the valence-band top and 4.85 eV below the conduction-band bottom. (−1/−2) lies 2.63 eV above the valence-band top and 3.83 eV below the conduction-band bottom. (−2/−3) lies 4.61 eV above the valence-band top and 1.85 eV below the conduction-band bottom.", "Counting from the valence-band top, the study from r²SCAN's energies, in HSE06's gap of 6.45 eV on r²SCAN's structure, has (+3/+1) at 0.23 eV; (+1/0) at 0.93 eV; (0/−1) at 1.84 eV; (−1/−2) at 2.84 eV; (−2/−3) at 4.80 eV.", "At a charge of −1, it has 6 O at 2.02 to 2.45 Å, where Zr had 8 O at 2.14 to 2.27 Å (of which 2 O are now 2.65 Å away). At a charge of 0, with one unpaired electron and 81% of the atoms' spin on one Au and two O, it has 6 O at 1.99 to 2.22 Å, where Zr had 8 O at 2.14 to 2.27 Å (of which 2 O are now 2.79 Å away), and lies 0.4 Å off the site. At a charge of −2, with one unpaired electron and 66% of the atoms' spin on one Au, it has 8 O at 2.19 to 2.57 Å, where Zr had 8 O at 2.14 to 2.27 Å. At a charge of +1, it has 6 O at 1.97 to 2.15 Å, where Zr had 8 O at 2.14 to 2.27 Å (of which 2 O are now 2.85 Å away), and lies 0.4 Å off the site. At a charge of −3, it has 8 O at 2.30 to 2.61 Å, where Zr had 8 O at 2.14 to 2.27 Å.", "The defect's own relaxation in HSE06 gained 0.14 eV at +3, 0.07 eV at +2, 0.08 eV at +1, 0.03 eV at 0, 0.02 eV at −1, 0.00 eV at −2 and 0.01 eV at −3.", "At a charge of −1 the defect can capture an electron from the conduction-band bottom, which frees 3.83 eV. The atoms then move, by 2.5 amu^½ Å in mass-weighted distance, and give 1.24 eV to phonons, so the emission peaks at 2.58 eV. Of that relaxation, 0.39 eV is the correction for the cell's size, mostly for the ions' polarisation beyond it. The motion and its forces are only those within the cell. By the forces that set off that motion, the phonons' mean energy is 87 meV, and so the Huang–Rhys factor is 14. That makes the band 0.77 eV wide at half its height in the cold, and 0.80 eV at 300 K. The two states' parabolas cross 1.3 eV up, which is the classical barrier to capture without light. Any error in HSE06's gap passes into these energies. Stiff modes rule the phonons' mean energy, so the Huang–Rhys factor is a lower bound. This isn't the light of a transition within Au's own d or f shells, which wasn't calculated. This hybrid's light, as it's calculated here, wasn't checked against measurement.", "Where Au has a partly filled d or f shell, its levels are less sure, since its starting structures and spins come from semilocal functionals, and a hybrid too can misplace such a shell. That near the valence-band top, and at so high a charge, (+3/+2) may not lie in the gap at all, given the error of the correction for the cell's size.", "The charge +1 is stable by only 0.02 eV, which is within this method's error, so it may not be stable at all. In the study in r²SCAN, the last hole at a charge of +3 and +2 is bound hardly more deeply, if at all, than one that traps itself in the perfect crystal, which gains 0.32 eV with its self-interaction avoided. So it may belong or pass to the host, and those charges may not be stable. HSE06 often makes so wide a gap too narrow, by a few tenths of an eV or, in the widest, by over 2 eV, so levels may lie further from one edge or both than is given, and one just inside the true gap may be missed.", "The search didn't go past a charge of +3, at which two O are bonded to each other. Such a state can often take a further hole, so a higher charge may be stable.", "The search can miss holes that are trapped on separate anions, and the hybrid was given a further start for them only where its notes say so, on one choice of atoms. So a state with several holes may lie lower than any here, by some tenths of an eV or more, which would move or add levels on the valence band's side.", "At a charge of +3 or +2, some of the holes are in a bond between the host's own O atoms. In HSE06 the lowest such bond that we found in the perfect crystal, calculated likewise, has its own level (+2/0) 0.01 eV below the valence-band top. To move two of the defect's holes into one far away would cost 0.81 eV at +3 (by that bond's energy in the first supercell) and 1.26 eV at +2 (by that bond's energy in the first supercell)."], "on DD-RSH-CAM": ["Our DFT code then relaxed the perfect cell and eight of the defect's structures in DD-RSH-CAM, on the same lattice. The perfect cell's atoms moved by up to 0.01 Å, which gained 0.12 eV, and the defect's structures were given the same moves beforehand. The valence-band top and the gap of 8.00 eV are DD-RSH-CAM's by our DFT code for the crystal's own cell, whose atoms were relaxed likewise, but on a k-mesh and with its symmetry kept. That narrowed the gap by 0.01 eV. DD-RSH-CAM's share of exact exchange falls from 100% at short range to 26% at long range, which is the inverse of the crystal's electronic permittivity, and is half way between at 0.3 Å. Where a band edge is made of d levels whose shell isn't full, DD-RSH-CAM's gap can be far too wide: by 1 to 3 eV in the monoxides from MnO to NiO (Liu et al., 2020, J. Phys.: Condens. Matter 32, 015502). In our tests it is 0.7 eV too wide in TiO₂, whose shell is empty, and in LiCoO₂, whose cobalt has no moment, it is 6.5 eV where HSE06 gives 4.2.", "At each structure's end our DFT code searched for a lower electronic state, with the net spin free. The atoms were held in that search, so it can miss a state that is lower only once they have moved. For the states that count it found none more than 0.03 eV lower.", "At a charge of +3 the defect was also relaxed from the structure and spin that it has in HSE06, which gave no clearly lower state that it holds tightly.", "As the Fermi level rises through the gap, the defect's charge goes from +3 to +2, then 0, then −1, then −2, then −3. (+3/+2) lies 0.85 eV above the valence-band top and 7.15 eV below the conduction-band bottom. (+2/0) lies 1.74 eV above the valence-band top and 6.25 eV below the conduction-band bottom. It takes more than one electron at once (negative U), and there the charge +1 lies 0.47 eV higher. (0/−1) lies 2.40 eV above the valence-band top and 5.60 eV below the conduction-band bottom. (−1/−2) lies 3.10 eV above the valence-band top and 4.90 eV below the conduction-band bottom. (−2/−3) lies 5.36 eV above the valence-band top and 2.64 eV below the conduction-band bottom.", "Counting from the valence-band top, the study from r²SCAN's energies, in HSE06's gap of 6.4 eV, has (+3/+1) at 0.23 eV; (+1/0) at 0.93 eV; (0/−1) at 1.84 eV; (−1/−2) at 2.84 eV; (−2/−3) at 4.80 eV. That puts (+3/+1) 6.22 eV, (+1/0) 5.52 eV, (0/−1) 4.61 eV, (−1/−2) 3.61 eV and (−2/−3) 1.64 eV below HSE06's conduction-band bottom.", "At a charge of −1, it has 6 O at 2.00 to 2.35 Å, where Zr had 8 O at 2.15 to 2.26 Å (of which 2 O are now 2.70 Å away). At a charge of 0, with one unpaired electron and 87% of the atoms' spin on one Au and two O, it has 6 O at 1.99 to 2.26 Å, where Zr had 8 O at 2.15 to 2.26 Å (of which 2 O are now 2.80 Å away), and lies 0.4 Å off the site. At a charge of −2, with one unpaired electron and 69% of the atoms' spin on one Au, it has 8 O at 2.21 to 2.56 Å, where Zr had 8 O at 2.15 to 2.26 Å. At a charge of −3, it has 8 O at 2.32 to 2.59 Å, where Zr had 8 O at 2.15 to 2.26 Å. At a charge of +2, with one unpaired electron and 80% of the atoms' spin on one O and one Au, it has 5 O at 1.99 to 2.14 Å, where Zr had 8 O at 2.15 to 2.26 Å (of which 3 O are now 2.44 to 2.89 Å away), and lies 0.5 Å off the site, and one O atom has moved 1.0 Å off its site, and two O have formed a bond of 1.43 Å.", "The defect's own relaxation in DD-RSH-CAM gained 0.35 eV at +3, 0.20 eV at +2, 0.18 eV at +1, 0.09 eV at 0, 0.07 eV at −1, 0.02 eV at −2 and 0.06 eV at −3.", "At a charge of −1 the defect can capture an electron from the conduction-band bottom, which frees 4.90 eV. The atoms then move, by 3.4 amu^½ Å in mass-weighted distance, and give 1.37 eV to phonons, so the emission peaks at 3.53 eV. Of that relaxation, 0.41 eV is the correction for the cell's size, mostly for the ions' polarisation beyond it. The motion and its forces are only those within the cell. By the forces that set off that motion, the phonons' mean energy is 85 meV, and so the Huang–Rhys factor is 16. That makes the band 0.80 eV wide at half its height in the cold, and 0.83 eV at 300 K. The two states' parabolas cross 2.3 eV up, which is the classical barrier to capture without light. Any error in DD-RSH-CAM's gap passes into these energies. Stiff modes rule the phonons' mean energy, so the Huang–Rhys factor is a lower bound. This isn't the light of a transition within Au's own d or f shells, which wasn't calculated. This hybrid's light, as it's calculated here, wasn't checked against measurement.", "Where Au has a partly filled d or f shell, its levels are less sure, since its starting structures and spins come from semilocal functionals, and a hybrid too can misplace such a shell.", "In the study in r²SCAN, the last hole at a charge of +3 is bound hardly more deeply, if at all, than one that traps itself in the perfect crystal, which gains 0.32 eV with its self-interaction avoided. So it may belong or pass to the host, and that charge may not be stable.", "The search can miss holes that are trapped on separate anions, and the hybrid was given a further start for them only where its notes say so, on one choice of atoms. So a state with several holes may lie lower than any here, by some tenths of an eV or more, which would move or add levels on the valence band's side.", "At a charge of +3 or +2, some of the holes are in a bond between the host's own O atoms. In DD-RSH-CAM the lowest such bond that we found in the perfect crystal, calculated likewise, has its own level (+2/0) 1.01 eV above the valence-band top. To move two of the defect's holes into one far away would cost 0.96 eV at +3 (by that bond's energy in the first supercell) and 1.39 eV at +2 (by that bond's energy in the first supercell).", "No charge more positive than +3 was calculated, though it may reach one, so a level may be missing, and the formation energy too high."]}, "run_times": ["HSE06 single point, with a search for lower states, in our DFT code, 2 runs (96 atoms): 385 to 558 s each on 8 vCPUs (AMD EPYC, Intel Xeon).", "HSE06 relaxation, with a search for lower states, in our DFT code, 9 runs (96 atoms): 219 to 2,789 s each on 8 vCPUs (AMD EPYC, Intel Xeon).", "HSE06 band edges of the host in our DFT code (12 atoms): 14 s on 16 vCPUs (AMD EPYC).", "HSE06 relaxation of the host's own cell in our DFT code (12 atoms): 37 s on 8 vCPUs (Intel Xeon).", "HSE06 band edges of the host in our DFT code (12 atoms): 145 s on 8 vCPUs (Intel Xeon).", "DD-RSH-CAM single point, with a search for lower states, in our DFT code, 2 runs (96 atoms): 680 to 890 s each on 8 vCPUs (AMD EPYC, Intel Xeon).", "DD-RSH-CAM relaxation, with a search for lower states, in our DFT code, 9 runs (96 atoms): 500 to 7,631 s each on 8 vCPUs (AMD EPYC, Intel Xeon).", "DD-RSH-CAM band edges of the host in our DFT code (12 atoms): 18 s on 16 vCPUs (AMD EPYC).", "DD-RSH-CAM relaxation of the host's own cell in our DFT code (12 atoms): 68 s on 8 vCPUs (AMD EPYC).", "DD-RSH-CAM band edges of the host in our DFT code (12 atoms): 216 s on 8 vCPUs (Intel Xeon).", "HSE06 single point of a reference in our DFT code, 2 runs (1 to 2 atoms): 15 to 41 s each on 8 vCPUs (AMD EPYC).", "r²SCAN single point, with a search for lower states, in our DFT code, 7 runs (96 atoms): 43 to 334 s each on 8 vCPUs (AMD EPYC, Intel Xeon).", "r²SCAN single point of a reference in our DFT code, 2 runs (1 to 2 atoms): 7 to 8 s each on 8 vCPUs (AMD EPYC, Intel Xeon).", "G₀W₀ of the host in our DFT code (12 atoms): 8 s on 16 vCPUs (AMD EPYC).", "G₀W₀ of a doped supercell in our DFT code, 4 runs (96 atoms): 68 to 99 s each on 16 vCPUs (AMD EPYC)."]}